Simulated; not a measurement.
{"formula": "Ag2NiCr3Se8", "space_group": "R-3m", "property": "shifts of the vibrations at Γ with pressure", "method": {"name": "harmonic modes at Γ, from force constants by displacements in r²SCAN, in cells with 2% less and more volume, with the shape and atoms relaxed, in the same magnetic order", "program": "The DFT code, with our own scripts for the modes and their slopes", "known_error": "In our only test on a metal, Sb, the slope was nearly twice the measured one, while in 14 insulators without moments, half of 62 measured slopes, all under 10 cm⁻¹ per GPa, were met within 0.4."}, "notes": ["A Grüneisen parameter is −d ln ν/d ln V, and a slope is that times the frequency over the bulk modulus, both at zero pressure and 0 K.", "In our tests, two codes' Grüneisen parameters differed by up to 0.15 for lines above 170 cm⁻¹, and mostly by up to 0.4 for those from 90 to 150, and none under 90 was compared. For a line near 90 cm⁻¹ that pressure softens fast, they were −5.9 and −4.4.", "In our tests on 20 non-magnetic metals in r²SCAN, 1.5 times the k-points along each axis changed the highest line's Grüneisen parameter by 3% or less in 18, and by 10 and 14% in the other two.", "The k-points can move a metal's low modes far: in our tests a denser mesh raised one by half in one metal, and made a large imaginary one real in another.", "The remaining notes are on the crystal's structure and ground state.", "Without a U, r²SCAN can turn an insulating sulfide or selenide with moments into a metal, as r²SCAN did GaV₄S₈ in our tests, though most such metals had no gap in HSE06 either.", "r²SCAN can give a metal moments that are too large, or that the real one lacks, and can choose the wrong order."], "caution": "Some of these results are doubtful; see the notes after them.", "values": {"highest_mode_slope_cm-1_per_GPa": 5.6, "highest_mode_gruneisen_parameter": 1.45, "least_gruneisen_parameter_of_modes_from_50_cm-1": -0.2, "modes": [{"frequency_cm-1": 73, "symmetry": "Eu", "allowed_in": "infrared", "gruneisen_parameter": 0.3, "slope_cm-1_per_GPa": 0.3, "kinetic_energy_and_motion": "Ag 50%, Se 38%"}, {"frequency_cm-1": 75, "symmetry": "Eg", "allowed_in": "Raman", "gruneisen_parameter": 1.6, "slope_cm-1_per_GPa": 1.6, "kinetic_energy_and_motion": "Ag 79%, Se 21%"}, {"frequency_cm-1": 81, "symmetry": "A2u", "allowed_in": "infrared", "gruneisen_parameter": -0.1, "slope_cm-1_per_GPa": -0.1, "kinetic_energy_and_motion": "Ag 45%, Se 42%"}, {"frequency_cm-1": 85, "symmetry": "A1g", "allowed_in": "Raman", "gruneisen_parameter": 1.5, "slope_cm-1_per_GPa": 1.8, "kinetic_energy_and_motion": "Ag 80%, Se 20%"}, {"frequency_cm-1": 88, "symmetry": "Eu", "allowed_in": "infrared", "gruneisen_parameter": -0.2, "slope_cm-1_per_GPa": -0.3, "kinetic_energy_and_motion": "Se 73%, Cr 18%"}, {"frequency_cm-1": 90, "symmetry": "A1u", "allowed_in": "neither Raman nor infrared", "gruneisen_parameter": -0.2, "slope_cm-1_per_GPa": -0.2, "kinetic_energy_and_motion": "Se 71%, Cr 29%"}, {"frequency_cm-1": 126, "symmetry": "Eg", "allowed_in": "Raman", "gruneisen_parameter": 1.9, "slope_cm-1_per_GPa": 3.2, "kinetic_energy_and_motion": "Se 96%"}, {"frequency_cm-1": 138, "symmetry": "Eu", "allowed_in": "infrared", "gruneisen_parameter": 0.3, "slope_cm-1_per_GPa": 0.6, "kinetic_energy_and_motion": "Se 74%, Cr 19%"}, {"frequency_cm-1": 144, "symmetry": "Eg", "allowed_in": "Raman", "gruneisen_parameter": 1.3, "slope_cm-1_per_GPa": 2.5, "kinetic_energy_and_motion": "Se 100%"}, {"frequency_cm-1": 144, "symmetry": "A2g", "allowed_in": "neither Raman nor infrared", "gruneisen_parameter": 1.3, "slope_cm-1_per_GPa": 2.5, "kinetic_energy_and_motion": "Se 100%"}, {"frequency_cm-1": 156, "symmetry": "A1g", "allowed_in": "Raman", "gruneisen_parameter": 1.9, "slope_cm-1_per_GPa": 3.9, "kinetic_energy_and_motion": "Se 97%"}, {"frequency_cm-1": 166, "symmetry": "Eg", "allowed_in": "Raman", "gruneisen_parameter": 1.5, "slope_cm-1_per_GPa": 3.3, "kinetic_energy_and_motion": "Se 95%"}, {"frequency_cm-1": 166, "symmetry": "Eu", "allowed_in": "infrared", "gruneisen_parameter": 2.1, "slope_cm-1_per_GPa": 4.8, "kinetic_energy_and_motion": "Se 48%, Ag 29%, Cr 18%"}, {"frequency_cm-1": 174, "symmetry": "A2u", "allowed_in": "infrared", "gruneisen_parameter": 2.09, "slope_cm-1_per_GPa": 5.0, "kinetic_energy_and_motion": "Se 49%, Ag 32%, Cr 16%"}, {"frequency_cm-1": 201, "symmetry": "Eg", "allowed_in": "Raman", "gruneisen_parameter": 2.07, "slope_cm-1_per_GPa": 5.7, "kinetic_energy_and_motion": "Se 88%"}, {"frequency_cm-1": 203, "symmetry": "A2u", "allowed_in": "infrared", "gruneisen_parameter": 1.19, "slope_cm-1_per_GPa": 3.3, "kinetic_energy_and_motion": "Se 79%, Cr 19%"}, {"frequency_cm-1": 204, "symmetry": "A1g", "allowed_in": "Raman", "gruneisen_parameter": 2.22, "slope_cm-1_per_GPa": 6.2, "kinetic_energy_and_motion": "Se 86%"}, {"frequency_cm-1": 218, "symmetry": "Eu", "allowed_in": "infrared", "gruneisen_parameter": 1.92, "slope_cm-1_per_GPa": 5.7, "kinetic_energy_and_motion": "Ni 41%, Cr 36%, Se 24%; stretches Ni–Se and Cr–Se"}, {"frequency_cm-1": 228, "symmetry": "A1g", "allowed_in": "Raman", "gruneisen_parameter": 1.57, "slope_cm-1_per_GPa": 4.8, "kinetic_energy_and_motion": "Se 98%"}, {"frequency_cm-1": 228, "symmetry": "A2u", "allowed_in": "infrared", "gruneisen_parameter": 1.9, "slope_cm-1_per_GPa": 5.9, "kinetic_energy_and_motion": "Ni 78%, Se 20%; stretches Ni–Se"}, {"frequency_cm-1": 233, "symmetry": "A1u", "allowed_in": "neither Raman nor infrared", "gruneisen_parameter": 1.55, "slope_cm-1_per_GPa": 4.9, "kinetic_energy_and_motion": "Cr 71%, Se 29%; stretches Cr–Se"}, {"frequency_cm-1": 235, "symmetry": "Eu", "allowed_in": "infrared", "gruneisen_parameter": 1.66, "slope_cm-1_per_GPa": 5.3, "kinetic_energy_and_motion": "Cr 57%, Se 29%; stretches Cr–Se"}, {"frequency_cm-1": 249, "symmetry": "Eu", "allowed_in": "infrared", "gruneisen_parameter": 1.56, "slope_cm-1_per_GPa": 5.3, "kinetic_energy_and_motion": "Cr 70%, Se 25%; stretches Cr–Se"}, {"frequency_cm-1": 264, "symmetry": "Eu", "allowed_in": "infrared", "gruneisen_parameter": 1.41, "slope_cm-1_per_GPa": 5.1, "kinetic_energy_and_motion": "Cr 55%, Se 29%, Ni 15%; stretches Cr–Se"}, {"frequency_cm-1": 265, "symmetry": "A2u", "allowed_in": "infrared", "gruneisen_parameter": 1.56, "slope_cm-1_per_GPa": 5.6, "kinetic_energy_and_motion": "Cr 72%, Se 25%; stretches Cr–Se"}, {"frequency_cm-1": 284, "symmetry": "A2u", "allowed_in": "infrared", "gruneisen_parameter": 1.45, "slope_cm-1_per_GPa": 5.6, "kinetic_energy_and_motion": "Cr 74%, Se 25%; stretches Cr–Se"}], "bulk_modulus_GPa": 74, "percent_change_of_axes_for_1_percent_of_volume": {"a": 0.35, "c": 0.29}}, "structure": {"cell": {"a": 7.458, "c": 18.546}, "sites": [["Ag", "6c", 0, 0, 0.3737], ["Ni", "3a", 0, 0, 0], ["Cr", "9d", 0.5, 0, 0.5], ["Se", "6c", 0, 0, 0.2365], ["Se", "18h", 0.1456, 0.8544, 0.0853]], "relaxed_in": "r²SCAN", "starting_structure": "a calculated one, made by putting other elements into a structure from the Materials Project or the Crystallography Open Database and relaxing it with the learned potential PET-OMat"}, "ground_state": {"method": "r²SCAN", "program": "dft", "energy_above_hull_meV_per_atom": 15, "magnetic_order": "ferromagnetic", "kind_of_order_is_decided_in_this_method": false}, "notes_on_the_results": {"notes": ["If it's really a metal, free electrons largely hide the infrared lines.", "A separate calculation of its harmonic spectrum, by frozen waves, found no imaginary mode at its own wavevectors.", "The remaining notes are on the crystal's structure and ground state.", "The magnetic order is undecided, since the lowest states are too close to rank with confidence."]}, "run_times": {"this_property": ["r²SCAN relaxation in a fixed cell, 5 runs (14 atoms, 7×7×7 k-mesh, spin-polarised): from 29 s (1 step) to 50 s (4 steps) on 16 vCPUs (AMD EPYC), summing to 3.3 min.", "r²SCAN finite-difference Γ-point phonons with their ground state, 3 runs (14 atoms, 7×7×7 k-mesh, spin-polarised): 24 to 39 min each on 16 vCPUs (Intel Xeon), summing to 91 min.", "Together these used 25 vCPU-hours."]}}